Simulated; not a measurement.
{"formula": "PbSn2Br6", "space_group": "R-3m", "property": "band gap", "method": {"name": "HSE06, without phonons or spin–orbit coupling, but for the values that name the coupling", "program": "dft", "known_error": "In our tests on ten halides of Tl or Pb, HSE06 without spin–orbit coupling missed the measured gap by 0.3 eV on average, either way."}, "notes": ["HSE06's band edges were sought on its k-mesh, at points where the ground state's bands lie at or near their edges, and where its own levels pointed to a narrower gap. So a place that symmetry doesn't fix is usually taken from those bands, and is only rough.", "The change that spin–orbit coupling makes to the gap is from HSE06 made self-consistent with it.", "In our tests on five halides of Tl or Pb, HSE06's gap with the coupling was 0.4 to 1.0 eV narrower than the measured one.", "Coordinates of k are in the reciprocal axes of the conventional cell."], "structure": {"cell": {"a": 4.338, "c": 56.693}, "sites": [["Pb", "3a", 0, 0, 0], ["Sn", "6c", 0, 0, 0.4448], ["Br", "6c", 0, 0, 0.0824], ["Br", "6c", 0, 0, 0.1928], ["Br", "6c", 0, 0, 0.3032]], "relaxed_in": "r²SCAN+rVV10", "starting_structure": "a calculated one from the Open Quantum Materials Database"}, "values": {"band_gap_eV": 2.7, "gap_type": "indirect", "valence_top_at": "near k = (0.32, 0.32, 1.5)", "conduction_bottom_at": "zone-boundary point k = (0, 0, 1.5)", "least_direct_gap_eV": 2.88, "least_direct_gap_at": "zone-boundary point k = (0, 0, 1.5)", "band_gap_with_spin_orbit_eV": 2.47, "least_direct_gap_with_spin_orbit_eV": 2.63}, "ground_state": {"method": "r²SCAN+rVV10", "program": "dft", "energy_above_hull_meV_per_atom": 49, "band_gap_eV": 2.21, "band_gap_with_spin_orbit_eV": 1.99, "magnetic_order": "none"}, "run_times": {"this_property": ["HSE06 single point with band energies, 2 runs (9 atoms): 9 s (16 k-points, bands at 3 k-points) and 28 s (49 k-points, bands at 5 k-points) on 16 vCPUs (Intel Xeon).", "HSE06+SOC single point with band energies (9 atoms, 16 k-points, bands at 3 k-points): 2.9 min on 16 vCPUs (Intel Xeon).", "Together these used 56 vCPU-minutes."]}}